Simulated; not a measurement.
{"formula": "Pd(BF4)2", "space_group": "C2/m", "property": "magnetic ground state among collinear orders", "method": {"name": "r²SCAN+rVV10", "program": "dft", "known_error": "On insulators without a U in our tests, it told rightly whether a magnet has a net moment or is an antiferromagnet in 124 of 135, missed measured ordered moments by 0.4 μB on average, and gave an order to 9 of 22 that really have none. Its competing phases and elements may have used one too. Put on one zero, their energies agreed within 0.13 meV per atom in nine of ten, but about one magnetic run in fifty ended in another state."}, "notes": ["The moments are spins alone, and a site's is that within a sphere whose radius is about 0.4 of its atom's shortest bond.", "A label such as F1 counts that element's sites, in the structure's order.", "Without a U, the gap in r²SCAN+rVV10 of a compound with moments on an open d shell can be several times too narrow."], "caution": "Some of these results are doubtful; see the notes after them.", "structure": {"cell": {"a": 9.418, "b": 5.531, "c": 5.03, "beta": 104.73}, "sites": [["Pd", "2a", 0, 0, 0], ["B", "4i", 0.2017, 0, 0.6777], ["F", "4i", 0.1695, 0, 0.387], ["F", "4i", 0.3487, 0, 0.7835], ["F", "8j", 0.1312, 0.2022, 0.7657]], "relaxed_in": "r²SCAN+rVV10", "starting_structure": "a calculated one from the Alexandria database"}, "values": {"magnetic_order": "antiferromagnetic", "kind_of_order_is_decided_in_this_method": true, "net_moment_μB_per_formula_unit": 0.0, "site_moments_μB": {"Pd": [1.47, -1.47], "F1": [0.04, -0.04], "F3": [0.06, -0.06]}, "list_of_orders": [{"order": "the ground state's order (spins opposed in all of the Pd–Pd pairs at 5.03 Å and none at 5.46 Å)", "energy_meV_per_magnetic_atom": -0.7}, {"order": "spins opposed in all of the Pd–Pd pairs at 5.03 Å and half at 5.46 Å", "energy_meV_per_magnetic_atom": -0.6}, {"order": "spins opposed in all of the Pd–Pd pairs at 5.03 Å and all at 5.46 Å", "energy_meV_per_magnetic_atom": -0.6}, {"order": "parallel spins", "energy_meV_per_magnetic_atom": 0}]}, "ground_state": {"method": "r²SCAN+rVV10", "program": "dft", "energy_above_hull_meV_per_atom": 7}, "notes_on_the_results": {"notes": ["By their coarse meshes of k-points, the list's energies can be several meV off.", "The lowest orders that were compared lie within 1 meV per magnetic atom of each other, so in this method the crystal would order only below about 10 K, if at all, unless other pairs of spins couple more strongly.", "The crystal's relaxation moved far from the starting structure.", "Spins are opposed in all of the Pd–Pd pairs at 5.03 Å and in none at 5.46 Å. The spins form alternating (001) layers, 4.9 Å apart.", "This is the lowest state found from 11 collinear starts. The list's distances and energies, per Pd, are from rougher runs with fewer k-points, on the structure relaxed from parallel spins. With the full k-points, and relaxed only where that promised a gain, this state lies 0.7 meV per Pd below parallel spins. Relaxing this order promised next to no gain, so its structure is the one to which the parallel start relaxed. The list leaves out further states, from 0.0 up."]}}